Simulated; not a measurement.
{"formula": "RuSi", "space_group": "Pnma", "property": "Bader charges", "method": {"name": "r²SCAN, with Bader's analysis of the density", "program": "our DFT code", "known_error": "In our tests on over 100 crystals, our DFT code's and VASP's mean charges of an element differed by 0.01 e in the median, and by about 0.3 e at most, in perchlorates, where our DFT code's match a calculation with all the electrons."}, "notes": ["A Bader charge is not an oxidation state: in a salt it's usually smaller, and in an alloy it also counts how the atoms share the space.", "Our own script averages the atoms' charges, and gives any maximum of the density on a bond between two like atoms of a non-metal or metalloid to those atoms.", "Electrons between the atoms, as in an electride, count as an atom's unless the density has a maximum there."], "structure": {"cell": {"a": 5.733, "b": 2.963, "c": 6.323}, "sites": [["Ru", "4c", 0.0114, 0.25, 0.1963], ["Si", "4c", 0.1822, 0.25, 0.5533]], "relaxed_in": "r²SCAN", "starting_structure": "a calculated one from the Alexandria database"}, "values": {"mean_charges_e": {"Ru": -0.65, "Si": 0.65}, "mean_basin_volumes_Å3": {"Ru": 16.1, "Si": 10.8}}, "ground_state": {"method": "r²SCAN", "program": "our DFT code", "energy_above_hull_meV_per_atom": 83, "magnetic_order": "none"}, "notes_on_the_results": {"notes": ["The remaining notes are on the crystal's structure and ground state.", "The crystal lies 83 meV per atom above another structure of this formula, one from the Materials Project in space group P2_13."]}, "run_times": {"this_property": ["Our DFT code, r²SCAN single point with Bader charges (8 atoms, 840 k-points): 34 s on 4 vCPUs (AMD EPYC)."]}}